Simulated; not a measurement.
{"formula": "Y2Sc2C2N", "space_group": "C2/m", "property": "Bader charges", "method": {"name": "r²SCAN, with Bader's analysis of the density", "program": "our DFT code", "known_error": "In our tests on over 100 crystals, our DFT code's and VASP's mean charges of an element differed by 0.01 e in the median, and by about 0.3 e at most, in perchlorates, where our DFT code's match a calculation with all the electrons."}, "notes": ["A Bader charge is not an oxidation state: in a salt it's usually smaller, and in an alloy it also counts how the atoms share the space.", "Our own script averages the atoms' charges, and gives any maximum of the density on a bond between two like atoms of a non-metal or metalloid to those atoms.", "Electrons between the atoms, as in an electride, count as an atom's unless the density has a maximum there.", "The remaining notes are on the crystal's structure and ground state.", "r²SCAN can give a metal moments that are too large, or that the real one lacks, and can choose the wrong order."], "caution": "The crystal's structure or ground state is in some doubt; see the notes after the results.", "structure": {"cell": {"a": 12.072, "b": 3.545, "c": 5.793, "beta": 111.81}, "sites": [["Y", "4i", 0.3757, 0, 0.7038], ["Sc", "4i", 0.1423, 0, 0.8468], ["C", "4i", 0.2744, 0, 0.2534], ["N", "2a", 0, 0, 0]], "relaxed_in": "r²SCAN", "starting_structure": "a calculated one from the Alexandria database"}, "values": {"mean_charges_e": {"Y": 1.78, "Sc": 1.52, "C": -2.29, "N": -2.04}, "mean_basin_volumes_Å3": {"Y": 15.7, "Sc": 12.7, "C": 20.2, "N": 17.9}}, "ground_state": {"method": "r²SCAN", "program": "our DFT code", "energy_above_hull_meV_per_atom": 95, "magnetic_order": "ferromagnetic", "kind_of_order_is_decided_in_this_method": false}, "notes_on_the_results": {"notes": ["The remaining notes are on the crystal's structure and ground state.", "The magnetic order is undecided, since a rougher run with opposed spins, which are slight within the atomic spheres, ended near or below parallel spins and wasn't followed up."]}, "run_times": {"this_property": ["Our DFT code, r²SCAN single point with Bader charges (7 atoms, 972 k-points, spin-polarised): 43 s on 16 vCPUs (Intel Xeon)."]}}